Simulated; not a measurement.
{"formula": "FeIrCl6", "space_group": "P-31c", "property": "magnetic ordering temperature, exchange couplings and magnons", "method": {"name": "r²SCAN+U+rVV10 (U = 2.5 eV on Fe) fit to collinear orders' energies, with a classical Monte Carlo", "program": "The DFT code and UppASD 6.0.2", "known_error": "On oxides and fluorides with a U it was mostly too low, and came within a quarter of the measured ordering temperature for 7 of 9 in our first test but only 1 of 11 in a second, where it gave 0.1 to 2 times the measured one, and it was far too high for a ferromagnetic iodide."}, "notes": ["These values belong to the calculated collinear order, which may well not be the real one, and another order would have others.", "The couplings are from the energies of collinear orders, with the relaxed crystal held. 10 runs were made, in cells of up to 32 atoms. The k-meshes have 15 to 32 points.", "The model leaves out anisotropy, which can hold a collinear order against a small gain.", "The Curie–Weiss temperature is much rougher than an ordering temperature, and can have the wrong sign where couplings compete.", "A coupling's neighbours are the number of such pairs that an atom of its first site has, on average.", "With the same couplings, quantum spins S would have mean-field and Curie–Weiss temperatures (S + 1)/S times as large as these classical ones.", "With a U the couplings and magnons may still be too strong. Classical spins order too low, which can hide that in the temperature.", "The values leave out spin–orbit coupling.", "The remaining notes are on the crystal's structure and ground state.", "In our tests on five chlorides and bromides, the gap in r²SCAN with a U was up to 1.5 eV too narrow.", "With spin–orbit coupling a gap in r²SCAN+U+rVV10 is usually too narrow, so it needn't be nearer the real one than the gap without.", "r²SCAN+U+rVV10 can choose the wrong magnetic order, or give one to a crystal that really has none."], "caution": "Some of these results are doubtful; see the notes after them.", "values": {"neel_temperature_K": null, "mean_field_temperature_K": null, "curie_weiss_temperature_K": -21, "model_keeps_the_order": false, "magnon_bandwidth_meV": null, "mean_spins_with_what_they_induce_μB": {"Fe": 5.0}, "chief_couplings": [{"pair": "Fe–Fe", "distance_Å": 5.71, "neighbours": 2, "spins": "opposed", "J_meV": -0.2}, {"pair": "Fe–Fe", "distance_Å": 6.02, "neighbours": 6, "spins": "parallel", "J_meV": -0.17}, {"pair": "Fe–Fe", "distance_Å": 8.29, "neighbours": 6, "spins": "opposed", "J_meV": -0.66}]}, "structure": {"cell": {"a": 6.015, "c": 11.417}, "sites": [["Fe", "2a", 0, 0, 0.25], ["Ir", "2c", "1/3", "2/3", 0.25], ["Cl", "12i", 0.0201, 0.3398, 0.1325]], "relaxed_in": "r²SCAN+U+rVV10 (U = 2.5 eV on Fe)", "starting_structure": "a calculated one, made by putting other elements into a structure from the Materials Project or the Crystallography Open Database and relaxing it with the learned potential PET-OMat"}, "ground_state": {"method": "r²SCAN+U+rVV10", "program": "dft", "energy_above_hull_meV_per_atom": 0, "magnetic_order": "antiferromagnetic"}, "notes_on_the_results": {"notes": ["They are fitted to E = −Σ J e·e over pairs of unit vectors, so a positive J favours parallel spins. There are 3 couplings, out to 8.3 Å, which take in those of longer bonds. The fit has no separate term for one bond within that reach, at 8.29 Å, so its coupling is either missing or taken in by others. The fit misses the energies by 0.01 meV per spin, where those energies span 4.4 meV per spin.", "All of one atom's couplings add up to: Fe +3.39 meV. In such a sum each counts as positive where it favours this order. In the model, parallel spins lie 4.4 meV per spin above this order, with the structure held.", "Cooled in UppASD, the model ends in a spiral or canted state, 0.45 meV per spin below this order. That gain is 21.1% of the cooled state's energy. In that state the Fe–Fe pairs at 5.71 Å that are opposed in this order have a mean cosine of +0.38, and the Fe–Fe pairs at 6.02 Å that are parallel in this order have a mean cosine of −0.50.", "In a classical Monte Carlo (UppASD) the cooled state orders at 13 K, against 17 K in mean field. Since that state isn't the collinear order that was calculated, neither of its temperatures is given as a value. The order's stiffness depends on distant couplings, which stand in for all longer ones, so the Monte Carlo's figure is rough."]}, "run_times": {"this_property": ["r²SCAN+U+rVV10 single point, 2 runs (16 atoms, 32 k-points, spin-polarised): 19 to 23 s each on 4 vCPUs (Intel Xeon).", "r²SCAN+U+rVV10 single point, 8 runs (32 atoms, spin-polarised): from 8 s to 24 s (both of those: 16 k-points) on 16 vCPUs, summing to 1.9 min.", "UppASD, classical Heisenberg Monte Carlo temperature scan with the model's ground state (2 spins and 14 couplings per cell, supercells of some thousands of spins): 29 s on 16 vCPUs (AMD EPYC).", "Together these used 40 vCPU-minutes."]}}